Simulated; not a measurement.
{"property": "capture of carriers at a defect's level", "host": "wurtzite GaN", "formula": "GaN", "space_group": "P6_3mc", "defect": "Si on a site of N", "symbol": "Si_N", "level": "(+4/+3)", "method": "Every value is calculated by DFT, and not measured, in our plane-wave PAW DFT code. Each is under its method's name: the screened hybrid HSE06; DD-r²SCAN, which is r²SCAN with a share of 1/ε∞ = 0.184 of unscreened exact exchange; the middle-range hybrid HISS; or plain r²SCAN, whose gap is too narrow. The cell has 156 sites, on r²SCAN's lattice, with one mean-value k-point and smooth cutoffs centred on 480 eV (HSE06 and HISS) and 510 eV (DD-r²SCAN and r²SCAN). Each charge's start came from a search of many sites, shapes and spins in r²SCAN and HSE06. HSE06 relaxed those starts. To find two states that a downhill path joins, one charge's structure is then given the other charge and relaxed. Each method relaxed both states at those spins, and followed each along the line through the minima, with closed shells kept unpolarised. Lower electronic states were searched for at both minima's structures, and not at the other points. The points take a looser SCF tolerance than the default, which moved a test's energy by under 0.2 meV. Where the carrier leaves its orbital on the defect, the difference of the two curves is extended as a straight line. Levels have Kumagai and Oba's correction (Phys. Rev. B 89, 195205), and count from that method's own band edges. The ions beyond the cell are added, as a second vibration that a point charge displaces, to the relaxation energies, Huang–Rhys factors, light, barriers and cross-sections. Cross-sections follow Alkauskas, Yan and Van de Walle (Phys. Rev. B 90, 075202), on each method's anharmonic curves. All take HSE06's electron–phonon coupling with the bands within 26 meV of the edge, uncorrected for the cell's charge, and a point charge's Sommerfeld factor at HSE06's harmonic mean mass. That analysis is by our own code. There is no spin–orbit coupling, dispersion term, vibrational entropy or narrowing of the gap by vibrations.", "lab_check": {"result": "This kind missed most of the marks that were set before it was compared with measurements. Only its levels passed. The figures are HSE06's, mostly for Si, Ge and GaN, and no gate oxide or silicon nitride was checked.", "levels": "Passed in HSE06 and DD-r²SCAN, and missed in the other two. 55 of 57 were found, and missed by 0.13 eV on average (10% of the gap), and by up to 0.67. DD-r²SCAN's missed by 0.13, HISS's by 0.18 and r²SCAN's by 0.28. Differences within a host missed by 0.14 eV, which is 90% of their mean size, though those over 0.2 eV had the right sign in 93% of pairs. The only three in oxides (Ga₂O₃ and ZnO) were all about 0.4 eV too shallow (34 to 71% of their depth). HSE06's gaps of GaN and AlN are 8% too narrow, and the other hybrids' 5 to 16% too wide. Oxides' gaps may be further off.", "relaxation_energies": "Missed. 20 were too large by 0.17 eV on average (53% of the measured mean), as an offset and not a factor, and the other hybrids' were larger still. In GaN about 0.07 eV of that comes from how the measured ones are defined. Changes within a host were good to 28%, and those over 0.1 eV had the right sign in 96% of pairs. Ten phonon energies were 37% too low, largely as they leave out the ions beyond the cell.", "light": "Missed. All 16 energies were too low, by 0.45 eV on average (17%; DD-r²SCAN's missed by 12% and HISS's by 11%) and by up to 1.3 in ZnO, though changes over 0.2 eV within a host all had the right sign. Ten widths in GaN were within 11% on average, but their order was unreliable.", "cross_sections": "Missed badly. 30 of 44 got a value. The 16 that release under three times their relaxation energy were off by a median factor of 10, and by up to 10⁵. The other 14 were off by a median factor of about 6,000, and by up to 10¹⁰ or more, nearly all too low, as were all 7 at attractive centres.", "barriers": "Missed. The cross-sections' own had a value for only 11, which missed by 0.02 eV on average, or as much as their size. Of the 16 classical barriers on the curves, 8 were under 0.1 eV, and the rest were 0.12 to 2.3 eV. So a high barrier or a small cross-section here doesn't show that the real capture is slow."}, "known_error": "A random sample, of 69 levels of 25 defects, was repeated in HSE06 in a cell about twice as large, at one k-point. In gaps over 2 eV the levels moved by 0.3% of the gap on average, the relaxation energies by 1.5% of their mean and the barriers by 5% of theirs. In narrower gaps those were 1.3%, 7% and 27%, the last mostly in a few cases. Cross-sections typically moved under twofold, but at worst by over 10⁵ (in Ge). By the later, fuller set of those repeats, about one in nine distances between the minima, and one in seven Huang–Rhys factors, moved by 10% or more. Searching 26 crossings in all coordinates changed their barriers by about 20% of their mean, and lowered 5 by over 0.1 eV. In a small cell, VASP's HSE06 repeated 172 sums of the two relaxation energies to 0.3% of their mean in the wider gaps, and to 0.5% in the narrower. In one more it ended in another electronic state, and was 55% higher. A barrier that rests on an extended curve is rough. Searching 47 defects again, with three times the random moves, found a state that was over 0.1 eV lower at 5 of their 154 stable charges (3%), all in oxides.", "definitions": "Q is the mass-weighted distance along the straight line from the higher charge's minimum (x = 0) to the lower's (x = 1). A charge's relaxation energy is its energy at the other's structure above its own minimum. Its phonon energy is from the cell's curvature along Q about that minimum, and its Huang–Rhys factor counts the phonons in its relaxation. A barrier on the curves is the least classical energy at which the two states meet, with the carrier at its band's edge. Tunnelling or a crossing off the line can make a real activation energy far lower, and a repulsive centre's field adds to it. Marcus's is (released − λ)²/4λ, for the mean relaxation energy λ, where the two are within twofold. A capture is inverted if it releases more than the final charge's relaxation energy. Light's energies are vertical ones, between the level and that band's edge. They're given where they lie in the gap and both charges keep the carrier on the defect, and don't show that it glows. A width is at half height, for a Gaussian. It takes one vibration along the line for all those in the cell, and so is narrower than they would give wherever soft and stiff ones both take part. A cross-section is for direct capture by many phonons alone, into one final structure, and is the coefficient over √(3kT/m), with the density-of-states mass. It leaves out capture through excited or hydrogen-like states, other vibrations, Auger capture and light, so a real one can be far larger. The carrier is taken to be in its band, though many oxides trap holes by themselves. A host's atom between the sites, with an empty site beside it, has sometimes just swung aside by about 1 Å, with its bonds whole. A small v is a vacancy.", "notes_with_values_in_HSE06_unless_they_name_another_method": ["Some of these results are doubtful; see the notes after them."], "band_gap_eV": {"HSE06": 3.21, "DD-r²SCAN": 3.69, "HISS": 4.06, "r²SCAN": 2.36}, "level_above_valence_band_eV": {"HSE06": 0.65, "DD-r²SCAN": 0.91, "HISS": 1.02, "r²SCAN": 0.14}, "distance_between_the_minima_u½Å": {"HSE06": 2.61, "DD-r²SCAN": 2.57, "HISS": 2.4, "r²SCAN": 2.72}, "longest_move_of_an_atom_Å": {"HSE06": 0.15, "DD-r²SCAN": 0.15, "HISS": 0.13, "r²SCAN": 0.16}, "part_of_each_relaxation_energy_from_ions_beyond_the_cell_eV": 0.14, "states": [{"charge": 4, "net_spin_μB": 1, "structure_in_HSE06": "One Ga lies between the sites, with 1 N at 1.88 Å, 1 Si at 2.25 Å and 3 Ga at 2.48 to 2.55 Å. One Si lies between the sites, with 3 N at 1.72 to 1.77 Å and 3 Ga at 2.25 to 2.55 Å. A 4-fold site of N is empty, 1.34 Å from the Ga and 2.28 Å from the Si. A 4-fold site of Ga is empty, 1.30 Å from the Ga and 1.13 Å from the Si. The two empty sites are 1.95 Å apart. Those two atoms are 2.25 Å apart. Of the host's other atoms, these have drawn apart: Ga–N from 1.95 to 2.72 Å.", "relaxation_energy_eV": {"HSE06": 0.64, "DD-r²SCAN": 0.66, "HISS": 0.7, "r²SCAN": 0.59}, "phonon_energy_meV": {"HSE06": 25, "DD-r²SCAN": 26, "HISS": 29, "r²SCAN": 23}, "Huang_Rhys_factor": {"HSE06": 22.0, "DD-r²SCAN": 22.0, "HISS": 21.0, "r²SCAN": 21.0}}, {"charge": 3, "net_spin_μB": 0, "structure_in_HSE06": "One Ga lies between the sites, with 1 N at 1.93 Å, 1 Si at 2.17 Å and 3 Ga at 2.45 to 2.57 Å. One Si lies between the sites, with 3 N at 1.75 to 1.83 Å and 3 Ga at 2.17 to 2.56 Å. A 4-fold site of N is empty, 1.22 Å from the Ga and 2.31 Å from the Si. A 4-fold site of Ga is empty, 1.23 Å from the Ga and 1.16 Å from the Si. The two empty sites are 1.95 Å apart. Those two atoms are 2.17 Å apart.", "relaxation_energy_eV": {"HSE06": 0.67, "DD-r²SCAN": 0.69, "HISS": 0.74, "r²SCAN": 0.62}, "phonon_energy_meV": {"HSE06": 26, "DD-r²SCAN": 27, "HISS": 30, "r²SCAN": 23}, "Huang_Rhys_factor": {"HSE06": 22.0, "DD-r²SCAN": 22.0, "HISS": 22.0, "r²SCAN": 22.0}}], "electron_capture": {"reaction": "Si_N(+4) + e⁻ → Si_N(+3)", "centre": "attractive", "energy_released_eV": {"HSE06": 2.56, "DD-r²SCAN": 2.78, "HISS": 3.04, "r²SCAN": 2.23}, "barrier_rests_on_an_extended_curve_in": "HSE06, DD-r²SCAN and r²SCAN", "Marcus's_barrier_eV": {"HSE06": 1.39, "DD-r²SCAN": 1.64, "HISS": 1.88, "r²SCAN": 1.08}, "emitted_light_eV": {"HSE06": 1.89, "DD-r²SCAN": 2.09, "HISS": 2.31, "r²SCAN": 1.6}, "its_width_at_0_K_eV": {"HSE06": 0.38, "DD-r²SCAN": 0.39, "HISS": 0.41, "r²SCAN": 0.37}, "absorbed_light_that_frees_the_carrier_eV": {"HSE06": 3.21, "DD-r²SCAN": 3.44, "HISS": 3.74}, "doubts_on_the_cross_section": "In HSE06 the capture releases over three times its relaxation energy, where one vibration gives far too little, and other routes usually take over. An attractive centre often captures much faster through its hydrogen-like states.", "direct_multiphonon_cross_section_at_300_K_cm²": {"HSE06": "under 1e-24", "DD-r²SCAN": "under 1e-24", "HISS": "under 1e-24", "r²SCAN": 3.7e-23}, "in_HSE06": {"coupling_eV_per_u½Å": 0.016, "coupling_taken_at": "Si_N(+3)", "Sommerfeld_factor_at_300_K": 29.0}}, "hole_capture": {"reaction": "Si_N(+3) + h⁺ → Si_N(+4)", "centre": "repulsive", "energy_released_eV": {"HSE06": 0.65, "DD-r²SCAN": 0.91, "HISS": 1.02, "r²SCAN": 0.14}, "barrier_on_the_curves_eV": {"HSE06": 0.0, "DD-r²SCAN": 0.03, "HISS": 0.04, "r²SCAN": 0.09}, "Marcus's_barrier_eV": {"HSE06": 0.0, "DD-r²SCAN": 0.02, "HISS": 0.03, "r²SCAN": 0.09}, "emitted_light_eV": {"DD-r²SCAN": 0.25, "HISS": 0.32}, "absorbed_light_that_frees_the_carrier_eV": {"HSE06": 1.32, "DD-r²SCAN": 1.6, "HISS": 1.75, "r²SCAN": 0.76}, "doubts_on_the_cross_section": "A point charge overstates the repulsion of so heavy or weakly screened a carrier.", "direct_multiphonon_cross_section_at_300_K_cm²": {"HSE06": 8.8e-21, "DD-r²SCAN": 4.7e-21, "HISS": 2.8e-21, "r²SCAN": 1.9e-22}, "its_range_among_the_hybrids_in_decades": 0.5, "in_HSE06": {"coupling_eV_per_u½Å": 0.016, "coupling_taken_at": "Si_N(+4)", "Sommerfeld_factor_at_300_K": 1.5e-06, "coefficient_at_300_K_cm³_per_s": 8.9e-14, "cross_section_cm²": {"150 K": 1.8e-22, "450 K": 5.1e-20}, "its_activation_energy_near_300_K_eV": 0.12}}, "agreement_between_methods": {"the_level_lies": {"in the gap's lower half": "HSE06, DD-r²SCAN, HISS and r²SCAN"}, "the_lower_barrier_on_the_curves_is": {"the hole's": "HSE06, DD-r²SCAN, HISS and r²SCAN"}, "the_electron's_capture_is": {"inverted": "HSE06, DD-r²SCAN, HISS and r²SCAN"}, "the_hole's_capture_is": {"inverted": "HSE06, DD-r²SCAN and HISS", "not inverted": "r²SCAN"}, "range_of_λ_among_the_hybrids_as_percent_of_its_mean": 9}, "atoms_in_HSE06": {"orbital_that_takes_the_carrier": "By Löwdin's projections at x = 0.5 and one k-point, which can make like atoms differ, it has 22% on Ga1 (mostly p), 15% on Si1 (mostly p), 7% on Ga2 (mostly p), 7% on Ga3 (mostly p), 6% on N1 (mostly p) and 6% on N2 (mostly p), and 4% on the half of the atoms that is furthest from the defect.", "bonds_and_near_distances_that_change_most_Å_from_+4_to_+3": ["Ga1–Ga5 2.475 → 2.566", "Ga1–Ga2 2.544 → 2.454", "Ga1–Ga3 2.548 → 2.459", "Ga1–Si1 2.246 → 2.167", "N3–Si1 1.773 → 1.835", "N4–Ga1 1.880 → 1.930"], "columns": "atom | place at x = 0, in Å from the defect's middle | move to x = 1, in Å | moments at x = 0 and 1, in μB | Bader charges likewise", "nearest_atoms": ["Si1 | -0.01 -1.06 -0.77 | 0.00 -0.02 -0.02 | 0.17 0.00 | 2.50 2.25", "Ga1 | 0.00 0.53 0.82 | 0.00 -0.01 -0.15 | 0.21 0.00 | 0.52 0.42", "N1 | -1.58 -1.69 -0.47 | -0.02 -0.06 -0.05 | 0.07 0.00 | -1.94 -1.94", "N3 | 0.00 -0.71 -2.50 | 0.00 -0.05 -0.09 | 0.02 0.00 | -1.94 -1.93", "N4 | 0.00 -0.50 2.40 | 0.00 0.04 -0.06 | 0.02 0.00 | -1.64 -1.64", "Ga2 | 1.79 2.29 0.39 | -0.11 0.01 0.03 | 0.08 0.00 | 1.47 1.40", "Ga3 | -1.79 2.29 0.38 | 0.11 0.01 0.03 | 0.07 0.00 | 1.47 1.40", "Ga4 | 0.00 1.20 -2.71 | 0.00 -0.03 0.05 | 0.01 0.00 | 1.64 1.63", "Ga5 | 0.00 1.31 3.17 | 0.00 0.02 -0.06 | 0.01 0.00 | 1.66 1.67"]}, "curves_in_HSE06": {"columns": "x | Q in u½Å | the cell's energy in eV above its own minimum, of Si_N(+4) | of Si_N(+3). Brackets mark a point that the curve leaves out, as one charge's electrons are changing their state there or before it, and a dash one that wasn't obtained.", "points": ["-2.25 | -5.88 | 2.574 | (4.625)", "-1.65 | -4.30 | 1.397 | (3.351)", "-1.08 | -2.82 | 0.602 | 2.188", "-0.53 | -1.38 | 0.142 | 1.212", "0.00 | 0.00 | 0.000 | 0.528", "0.25 | 0.65 | 0.032 | 0.298", "0.50 | 1.31 | 0.126 | 0.133", "0.75 | 1.96 | 0.282 | 0.033", "1.00 | 2.61 | 0.498 | 0.000", "1.51 | 3.95 | 1.123 | 0.141", "2.05 | 5.36 | 2.029 | 0.602", "2.60 | 6.80 | (3.058) | 1.404", "3.17 | 8.29 | – | 2.608"]}, "host_crystal": {"primitive_cell_Å": ["3.1839 0.0000 0.0000", "-1.5920 2.7574 0.0000", "0.0000 0.0000 5.1846"], "supercell_matrix": [[3, -1, 1], [-2, -3, 2], [1, -2, -2]], "nearest_image_Å": 12.6, "means_over_directions_in_r²SCAN": {"optical_permittivity": 5.43, "static_permittivity": 9.95, "mean_longitudinal_optical_phonon_meV": 91}, "masses_of_one_band_and_valley_in_HSE06": {"electron": {"density_of_states": 0.2, "harmonic_mean": 0.2}, "hole": {"density_of_states": 1.4, "harmonic_mean": 0.51}}}, "notes_on_the_results": {"notes_with_values_in_HSE06_unless_they_name_another_method": ["This Si_N(+4) lies 1.17 eV above the lowest that was found at that charge, which is no longer the defect as it's named. The level between the two charges' lowest states is at 1.81 eV from the valence band's edge.", "In Si_N(+4), Si has left its site.", "Si_N(+4) is never the lowest charge among the forms that keep its name (a negative U), by at least 0.69 eV: +5 and 0 are equal at 1.23 eV from the valence band's edge.", "The search for starts, in HSE06 or r²SCAN, met a state well under its own lowest Si_N(+4), at this charge or another, in which the host had rearranged further or another defect had formed. That state wasn't taken as a start.", "In Si_N(+3), Si has left its site.", "Si_N(+3) is never the lowest charge (a negative U), by at least 0.11 eV: +5 and 0 are equal at 1.23 eV from the valence band's edge.", "The search for starts, in HSE06 or r²SCAN, met a state well under its own lowest Si_N(+3), at this charge or another, in which the host had rearranged further or another defect had formed. That state wasn't taken as a start.", "In HSE06, DD-r²SCAN, HISS and r²SCAN the charge correction of Si_N(+4) is large or fits poorly, so the level is less sure."]}, "run_times": ["HSE06 relaxation and search for lower electronic states in our DFT code, 3 runs (156 atoms): 22 to 25 s each on one H100.", "HSE06 in our DFT code: both charges' relaxations, the points of both curves, and the searches for lower electronic states (156 atoms): 164 s on one H100.", "HSE06 relaxation of the perfect supercell, and band edges in the primitive cell, in our DFT code (156 atoms): 19 s on one H200.", "HSE06 electron–phonon couplings with the band edges in our DFT code (156 atoms): 121 s on one H100.", "DD-r²SCAN in our DFT code: both charges' relaxations, the points of both curves, and the searches for lower electronic states (156 atoms): 244 s on one H100.", "DD-r²SCAN relaxation of the perfect supercell, and band edges in the primitive cell, in our DFT code (156 atoms): 17 s on one H200.", "HISS in our DFT code: both charges' relaxations, the points of both curves, and the searches for lower electronic states (156 atoms): 236 s on one H100.", "HISS relaxation of the perfect supercell, and band edges in the primitive cell, in our DFT code (156 atoms): 28 s on one H200.", "r²SCAN in our DFT code: both charges' relaxations, the points of both curves, and the searches for lower electronic states (156 atoms): 1,579 s on 32 vCPUs (AMD EPYC).", "r²SCAN relaxation of the perfect supercell, and band edges in the primitive cell, in our DFT code (156 atoms): 12 s on one H200."]}